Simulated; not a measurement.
{"formula": "C34H22N6O14Zn4", "space_group": "P-1", "property": "effective masses", "method": {"name": "r²SCAN+rVV10 without spin–orbit coupling or phonons, as the bare bands' conductivity masses, averaged over each edge's carriers at 300 K", "program": "The DFT code and BoltzTraP2 26.3.1"}, "notes": ["A carrier's mass is the harmonic mean over directions.", "The distance to the next band is the least at one k-point, among the states within 0.1 eV of the edge.", "A density-of-states mass gives the effective density of states at 300 K, and can lie under the conductivity mass where a band isn't parabolic.", "Values are capped at 50 mₑ. A heavier mass is only rough, and the interpolation's noise can make it far too light.", "Coordinates of k are in the reciprocal axes of the conventional cell.", "The remaining notes are on the crystal's structure and ground state.", "The gap in r²SCAN+rVV10 is typically 20 to 30% too narrow, by our tests."], "caution": "Some of these results are doubtful; see the notes after them.", "structure": {"cell": {"a": 9.001, "b": 8.951, "c": 11.217, "alpha": 102.58, "beta": 112.89, "gamma": 99.58}, "sites": [["Zn", "2i", 0.0169, 0.3292, 0.0069], ["Zn", "2i", 0.156, 0.4304, 0.8177], ["C", "2i", 0.0217, 0.923, 0.5947], ["C", "2i", 0.0176, 0.1617, 0.2178], ["C", "2i", 0.1208, 0.7159, 0.693], ["C", "2i", 0.1395, 0.0993, 0.5032], ["C", "2i", 0.1619, 0.0208, 0.5997], ["C", "2i", 0.1795, 0.7988, 0.2842], ["C", "2i", 0.2667, 0.1911, 0.9653], ["C", "2i", 0.3335, 0.4667, 0.4769], ["C", "2i", 0.3456, 0.9018, 0.3957], ["C", "2i", 0.3756, 0.4873, 0.3738], ["C", "2i", 0.3792, 0.9755, 0.0471], ["C", "2i", 0.3887, 0.0935, 0.9849], ["C", "2i", 0.414, 0.4548, 0.7174], ["C", "2i", 0.4185, 0.8656, 0.5164], ["C", "2i", 0.4285, 0.0375, 0.3802], ["C", "2i", 0.4575, 0.4789, 0.6044], ["C", "2i", 0.4896, 0.8821, 0.0624], ["O", "2i", 0.0939, 0.6914, 0.3065], ["O", "2i", 0.1518, 0.5218, 0.9995], ["O", "2i", 0.1364, 0.8288, 0.1719], ["O", "2i", 0.1947, 0.2039, 0.0424], ["O", "2i", 0.2419, 0.2499, 0.8692], ["O", "2i", 0.2612, 0.4475, 0.6938], ["O", "2i", 0.4773, 0.5565, 0.1781], ["N", "2i", 0.0199, 0.7274, 0.8389], ["N", "2i", 0.0445, 0.8349, 0.6895], ["N", "2i", 0.1064, 0.6502, 0.7826], ["H", "2i", 0.0831, 0.0779, 0.1934], ["H", "2i", 0.1791, 0.6793, 0.6284], ["H", "2i", 0.204, 0.4444, 0.4607], ["H", "2i", 0.2455, 0.1787, 0.5051], ["H", "2i", 0.2669, 0.5489, 0.0712], ["H", "2i", 0.2855, 0.0382, 0.6794], ["H", "2i", 0.2799, 0.4799, 0.2758], ["H", "2i", 0.2829, 0.9556, 0.0813], ["H", "2i", 0.3542, 0.7604, 0.5279], ["H", "2i", 0.3726, 0.0676, 0.2873], ["H", "2i", 0.4824, 0.7884, 0.109]], "relaxed_in": "r²SCAN+rVV10", "starting_structure": "a measured one from the Crystallography Open Database"}, "values": {"electron_mass_mₑ": 9.4, "electron_masses_by_direction_mₑ": {"along a": 3.2, "at 12° from [01−1]": "over 50", "at 16° from [111]": "over 50"}, "electron_density_of_states_mass_mₑ": 8.8, "effective_density_of_conduction_states_at_300_K_per_cm3": 6.6e+20, "conduction_bottom_at": "zone-boundary point k = (0, 0.5, −0.5)", "distance_to_the_next_conduction_band_eV": 0.41, "hole_mass_mₑ": 17, "hole_masses_by_direction_mₑ": {"at 16° from [1−10]": 8.2, "at 15° from [11−1]": 26, "at 19° from the normal to the ab plane": "over 50"}, "hole_density_of_states_mass_mₑ": 9.4, "effective_density_of_valence_states_at_300_K_per_cm3": 7.2e+20, "valence_top_at": "Γ", "distance_to_the_next_valence_band_eV": 0.0}, "ground_state": {"method": "r²SCAN+rVV10", "program": "dft", "energy_above_hull_meV_per_atom": 201, "magnetic_order": "none"}, "notes_on_the_results": {"notes": ["Electrons, whose edge lies at the zone-boundary point k = (0, 0.5, −0.5): 3.22 mₑ along a, 220 at 12° from [01−1] and 290 at 16° from [111], with a harmonic mean of 9.41. Their density-of-states mass, with all bands and valleys, is 8.83 mₑ. At the edge's own wavevector, the next band lies 0.50 eV higher. Among the states within 0.1 eV of the edge, that vertical distance falls to about 0.41 eV.", "Holes, whose edge lies at Γ: 8.16 mₑ at 16° from [1−10], 26.5 at 15° from [11−1] and 75 at 19° from the normal to the ab plane, with a harmonic mean of 17.3. Their density-of-states mass, with all bands and valleys, is 9.41 mₑ. At the edge's own wavevector, the next band lies 0.13 eV lower. Among the states within 0.1 eV of the edge, that vertical distance falls to zero."], "on_the_method": {"known_error": "We have no test on bands as narrow as its electrons' and holes', whose masses depend strongly on the functional, and whose real carriers often hop as small polarons."}}, "run_times": {"this_property": ["r²SCAN+rVV10 single point with band energies, 5 runs (80 atoms, 12 k-points): from 15 s (bands at 7 k-points) to 98 s (bands at 320 k-points) on 16 vCPUs (AMD EPYC), summing to 5.2 min.", "BoltzTraP2, band interpolation and Boltzmann transport (80 atoms, 9 bands, 288 irreducible k-points): 6 s on 4 vCPUs (AMD EPYC).", "Together these used 83 vCPU-minutes."]}}